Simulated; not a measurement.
{"formula": "LaCoSeO6", "space_group": "P312", "property": "refractive index and optical absorption", "method": {"name": "r²SCAN+U by independent particles, moved to HSE06's gap, without excitons, local fields, phonons or spin–orbit coupling", "program": "dft"}, "notes": ["r²SCAN+U misplaces the f levels of La, so the transitions from or to them are unreliable.", "The onsets share the error of HSE06's gap. In our tests on eight compounds of Cr, Fe, Co or Ni without moments, HSE06's gap was always wider than the measured one, by 0.5 to 2.3 eV, about as much as it lay above plain r²SCAN's.", "Coordinates of k are in the reciprocal axes of the conventional cell.", "The remaining notes are on the crystal's structure and ground state.", "In a compound of low-spin Fe, Co or Ni without moments, the gap in r²SCAN+U can be too wide as well as too narrow."], "caution": "Some of these results are doubtful; see the notes after them.", "structure": {"cell": {"a": 4.898, "c": 5.225}, "sites": [["La", "1a", 0, 0, 0], ["Co", "1d", "1/3", "2/3", 0.5], ["Se", "1f", "2/3", "1/3", 0.5], ["O", "6l", 0.383, 0.0144, 0.6968]], "relaxed_in": "r²SCAN+U (U = 2.3 eV on Co)", "starting_structure": "a guess, made by putting other elements into another crystal's structure, and relaxing or resizing it with learned potentials"}, "values": {"refractive_index_at_long_wavelengths": 2.04, "electronic_permittivity": 4.16, "refractive_index_at_589_nm": 2.09, "refractive_index_at_589_nm_by_polarisation": {"across c": 2.11, "along c": 2.04}, "birefringence_at_long_wavelengths": 0.061, "birefringence_at_589_nm": 0.073, "abbe_number": 29, "onset_of_direct_absorption_at_1_per_μm_eV": 4.52, "onset_above_band_gap_eV": 0.2, "onset_of_direct_absorption_at_10_per_μm_eV": 4.77, "direct_absorption_at_589_nm_per_μm": 0, "efficiency_of_an_ideal_solar_cell_0.5_μm_thick_by_direct_absorption_percent": 0.0}, "ground_state": {"method": "r²SCAN+U", "program": "dft", "energy_above_hull_meV_per_atom": 38, "magnetic_order": "none"}, "notes_on_the_results": {"notes": ["The shift to HSE06's gap, of 1.34 eV, is probably set by d or f levels. It would then be false for the other transitions, and this spectrum far from the real one.", "Every transition is moved up by 1.34 eV, which makes the least direct gap 4.32 eV, as in HSE06. That is also its band gap, to within 0.02 eV.", "The transition across r²SCAN+U's least direct gap, at a point near k = (0.33, 0.33, 0.08), is weak: its Kane energy 2|p|²/m is 0.07 eV, as a mean over polarisations (0.00 across c and 0.21 along c). The first transition at that point whose mean Kane energy is 1 eV or more lies 1.31 eV higher.", "Some polarisation reaches 1 per μm at 4.35 eV, and at 4.60 eV all of them do, a spread of 0.24 eV. By axis, it is first reached at 4.60 eV across c and 4.35 eV along c.", "Up to 11 eV, the mean ε₂, smoothed, has 5 peaks, of which the lowest in energy and the most prominent are 2.7 at 5.0 eV, 4.9 at 6.0 eV, 4.1 at 8.0 eV and 3.4 at 9.0 eV.", "If this gap lies between the filled and the empty d levels of Co, HSE06 may overstate it, since in pyrite it sets such levels over 1 eV farther apart than GW does (Zhang and Jiang, 2021, Front. Chem. 9, 747972). The onsets would then be too high, and the index too low."], "on_the_method": {"known_error": "In our test on pyrite, in which so large a shift was set by d levels, this method put the edge of absorption over 1 eV too high."}}, "run_times": {"this_property": ["HSE06 single point with band energies (9 atoms, 96 k-points, bands at 3 k-points): 21 s on 16 vCPUs (AMD EPYC).", "r²SCAN+U single point with independent-particle optics, 2 runs (9 atoms, 448 k-points): 31 s (1 k-point for the optics, 32 empty bands) and 6.1 min (43 empty bands) on 4 vCPUs (AMD EPYC).", "Together these used 32 vCPU-minutes."]}}